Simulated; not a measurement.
{"formula": "TiAu", "space_group": "P4/nmm", "property": "relaxed structure and ground state", "method": {"name": "PBE0", "program": "dft", "in_general": "The crystal is relaxed with density functional theory in a plane-wave PAW code, using PBE0, a hybrid functional with a quarter of exact exchange, with spin. DFT starts from a learned potential's guess (PET-MAD or PET-OMat) where that lies near the starting structure, and from the starting structure too where the guess goes far. A few collinear magnetic orders are tried wherever a moment survives, and the relaxation keeps the starting symmetry unless such an order lowers it. All this is at 0 K, for perfectly ordered crystals, without zero-point energy, spin–orbit coupling, a Hubbard U or long-range dispersion forces. Here r²SCAN relaxes each crystal first and searches its magnetic orders. PBE0 then relaxes it again on a coarser k-mesh, and its energy is corrected to the usual mesh by the change that r²SCAN shows between the two. In HSE06, where we tested it, that leaves an error of about 2 meV per atom in an insulator, and up to 20 in a metal. Where both functionals give a crystal no moments and a gap of over 0.15 eV, and r²SCAN shows that the coarser mesh displaces its structure, that is corrected in the same way."}, "notes": ["PBE0 began from r²SCAN's result, and ran on a coarser k-mesh. Its energy is corrected to the usual mesh by the change that r²SCAN shows between the two, which in a metal leaves it uncertain by 5 to 20 meV per atom."], "values": {"volume_Å3_per_atom": 16.7, "density_g_per_cm3": 12.17, "band_gap_eV": 0.0, "magnetic_order": "none"}, "structure": {"origin_choice": 2, "cell": {"a": 3.288, "c": 6.176}, "sites": [["Ti", "2c", 0.25, 0.25, 0.1344], ["Au", "2c", 0.25, 0.25, 0.6382]], "relaxed_in": "PBE0", "starting_structure": "a calculated one from the Materials Project", "before_relaxation": {"space_group": "P4/nmm", "origin_choice": 2, "cell": {"a": 3.322, "c": 6.103}, "sites": [["Ti", "2c", 0.25, 0.25, 0.1355], ["Au", "2c", 0.25, 0.25, 0.6397]]}}, "notes_on_the_results": {"notes": ["Relaxed TiAu: space group P4/nmm, 4 atoms in the primitive cell, 16.70 Å³ per atom, 12.17 g/cm³", "Neighbours: Ti has 6 Au (4 at 2.72, 1 at 3.06 and 1 at 3.11 Å) and 8 Ti (4 at 2.86 and 4 at 3.29 Å). Au has 6 Ti (4 at 2.72, 1 at 3.06 and 1 at 3.11 Å) and 4 Au at 2.88 Å.", "Formation energy: −0.431 eV per atom, from ω-Ti (space group P6/mmm; PBE0 puts this form 12 meV per atom lower than hcp Ti) and fcc Au (space group Fm-3m).", "Magnetism: no moments. No lower state with moments came from a search in r²SCAN, or from a start with high spins in PBE0.", "r²SCAN had relaxed the crystal to 16.83 Å³ per atom.", "Band gap (PBE0): none, so it is a metal."]}, "run_times": {"this_calculation": ["r²SCAN single point, 6 runs (4 atoms): from 3 s (486 k-points, light settings) to 28 s (3,150 k-points) on 4 vCPUs, summing to 57 s.", "r²SCAN relaxation (4 atoms, 512 k-points, 7 steps): 6 s on 4 vCPUs (AMD EPYC).", "r²SCAN relaxation (4 atoms, 3,150 k-points, 6 steps): 10 s on 16 vCPUs (AMD EPYC).", "PBE0 single point, 3 runs (4 atoms, 432 k-points): from 2.5 min to 7.1 min (spin-polarised) on 16 vCPUs, summing to 16 min.", "PBE0 relaxation (4 atoms, 432 k-points, 8 steps): 7.1 min on 16 vCPUs (Intel Xeon).", "Together these used 6.3 vCPU-hours."]}}